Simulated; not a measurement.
{"material": "amorphous Sn₅₃Zn₃₁W₁₆ oxide", "family": "amorphous oxide semiconductors", "design": {"base": "Sn", "second": "W", "second_percent": 16, "third": "Zn", "third_percent": 31, "fourth": null, "fourth_percent": 0}, "nominal_atomic_percent": {"O": 64.91, "Sn": 18.6, "W": 5.61, "Zn": 10.88}, "method": "The learned potential PET-MAD-S 1.6 cooled 6 melts of about 101 atoms (starting temperature 3200 to 3500 K) at 70 to 78 K/ps, with its pressure corrected to DFT's, to 45% of their starting temperature, and then to 300 K in a few ps. r²SCAN+rVV10 then relaxed each glass's atoms and volume at 0 K. Springs kept the hot anions from pairing. So fast a quench leaves more disorder than a real glass has, and the composition may really crystallise or unmix. VASP then calculated the cells in r²SCAN+rVV10 at one k-point, without spin. A cell counts as relaxed if no force is over 0.15 eV/Å. A learned potential proposes how the ions follow a strain or a field, and directions in which it slides are pinned. That can leave one cell's modulus a fifth too high. The moduli are Voigt's averages, an upper bound. Neighbours are counted within 1.32 times the cation's usual distance to its three nearest anions, and their means are over the cations. The mean bond length averages each kind of bond's median. The formation energy is from the elements' crystals and molecules, whose runs had their own cutoff and k-meshes, with no correction. The electrons' responses are plain r²SCAN's. ε∞ is from our DFT code, by perturbation theory on a 3×3×3 mesh, with the cells as VASP had relaxed them. The ions' part of κ is VASP's, with Born charges from a finite field at one k-point. The spectrum is VASP's, of independent electrons on a 3×3×3 mesh, with the empty bands raised by HSE06's shift. Tauc's line is fitted where α is 30,000 to 200,000 per cm, and no gap is given where it ends well below the cells' lowest transitions. The index is at 633 nm, from our DFT code's ε∞, with that spectrum's dispersion.", "check_against_measurements": {"summary": "Against measurements on dense films and bulk glasses of oxides and oxynitrides, this method's mean error, and its root-mean-square error in a change, were: density 1% low and 5% (45 cases); Young's modulus 18% low and 21% (29 cases); index 1% high and 3% (34 cases); dielectric constant κ 3% low and 37% (76 cases); Tauc gap 13% low and 23% (31 cases, and 1 with no value). Over amorphous materials of all sorts, they were 1% high and 2% for 50 bond lengths, and 1% high and 13% for 53 coordination numbers. No formation energy or thermal conductivity was compared. Those cases had ε∞ from VASP's finite field at one k-point, so the index and κ with our DFT code's ε∞ haven't been compared with measurements.", "properties": {"density": {"bar": "met", "least_change_taken_as_resolved": "12%"}, "Young's modulus": {"bar": "missed, with an error in a change of 21% (23% among films), against a bar of 11% and 64% for predicting no change", "least_change_taken_as_resolved": "26%"}, "refractive index": {"bar": "missed, with an error in a change of 4.1% among films, against a bar of 3.5% and 19% for predicting no change", "least_change_taken_as_resolved": "7%"}, "dielectric constant κ": {"bar": "missed, with an error in a change of 37% (45% among films), against a bar of 15% and 90% for predicting no change", "least_change_taken_as_resolved": "57%"}, "mean bond length": {"bar": "missed, with an error in a change of 2.7% among films, against a bar of 2% and 22% for predicting no change", "least_change_taken_as_resolved": "4%"}, "mean coordination number": {"bar": "missed, with an error in a change of 13% (15% among films), against a bar of 10% and 69% for predicting no change", "least_change_taken_as_resolved": "17%"}}}, "density_g_per_cm3": {"mean": 6.348, "standard_error": 0.108, "cells": 6}, "youngs_modulus_gpa": {"mean": 93.845, "standard_error": 8.883, "cells": 5}, "refractive_index": {"mean": 2.088, "standard_error": 0.026, "cells": 4}, "static_dielectric_constant": {"mean": 15.716, "standard_error": 0.912, "cells": 4}, "tauc_gap_ev": {"mean": 3.254, "standard_error": 0.087, "cells": 4}, "mean_coordination": {"mean": 5.297, "standard_error": 0.046, "cells": 6}, "mean_bond_length_angstrom": {"mean": 2.014, "standard_error": 0.007, "cells": 6}, "formation_energy_ev_per_atom": {"mean": -1.811, "standard_error": 0.005, "cells": 6}, "reuss_lower_bound_on_youngs_modulus_gpa": 87.92, "neighbours": {"O": {"Sn": {"number": 1.658, "median_distance_angstrom": 2.06}, "W": {"number": 0.441, "median_distance_angstrom": 1.849}, "Zn": {"number": 0.765, "median_distance_angstrom": 2.01}}, "Sn": {"O": {"number": 5.804, "median_distance_angstrom": 2.06}}, "W": {"O": {"number": 5.088, "median_distance_angstrom": 1.849}}, "Zn": {"O": {"number": 4.545, "median_distance_angstrom": 2.01}}}, "spectrum": {"note": "Near and below the gap it includes the defect states that so fast a quench leaves.", "photon_energy_ev": [2.3, 2.8, 3.3, 3.8, 4.3, 4.8, 5.3, 5.8, 6.3], "epsilon_2": [0.0, 0.001, 0.069, 0.344, 0.753, 1.465, 2.244, 2.98, 3.203]}, "notes_on_the_results": {"remarks": ["Cell 3 gave no elastic constants. They came out unstable, which this method's noise can cause.", "HSE06's highest filled and lowest empty levels at Γ, which may be a defect's, lie 2.78, 2.98, 3.11, 3.26 eV apart in the cells. It puts the six levels on each side of the gap 1.16 eV further apart, on average, than r²SCAN does.", "Tauc's line is fitted to the cells' mean r²SCAN spectrum of independent electrons, raised by that much, where α is 30,000 to 200,000 cm⁻¹. α first reaches 10,000 cm⁻¹ at 3.55 eV and 100,000 cm⁻¹ at 4.55 eV.", "The cells' own indices are 2.120, 2.136, 2.071, 2.022, and those cells' mean density is 6.427 g/cm³."]}, "run_times": ["r²SCAN response to a field in our DFT code, 4 runs (99 to 103 atoms): 28 to 36 s each on one H100."]}